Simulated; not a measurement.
{"formula": "Y3Pd7P4", "space_group": "C2/m", "property": "plasma frequency and Fermi velocity", "method": {"name": "r²SCAN", "program": "The DFT code and BoltzTraP2 26.3.1", "known_error": "In our tests on 28 metals, its plasma frequencies missed the measured ones by 13% in the median and were mostly too high, most of all in the magnets Fe and FeSn, at 1.7 and 2.6 times the measured."}, "notes": ["BoltzTraP2 interpolated the bands from 686 irreducible k-points. The sums over the Fermi surface are at 300 K, without spin–orbit coupling. The plasma frequency is Drude's, unscreened. All electrons are taken to have one mean free path λ, which isn't calculated. Correlations that make electrons heavier are left out."], "values": {"plasma_frequency_eV": 2.54, "rms_fermi_velocity_1e5_m_per_s": 2.7, "resistivity_times_mean_free_path_1e-16_ohm_m2": 23.1, "lowest_plasma_frequency_eV": 2.09, "highest_plasma_frequency_eV": 2.92, "resistivity_times_mean_free_path_along_best_axis_1e-16_ohm_m2": 18.1, "resistivity_times_mean_free_path_along_worst_axis_1e-16_ohm_m2": 37.1}, "structure": {"cell": {"a": 15.323, "b": 3.99, "c": 9.372, "beta": 125.64}, "sites": [["Y", "2a", 0, 0, 0], ["Y", "4i", 0.3196, 0, 0.3233], ["Pd", "2c", 0, 0, 0.5], ["Pd", "4i", 0.1671, 0, 0.4187], ["Pd", "4i", 0.3045, 0, 0.9697], ["Pd", "4i", 0.4906, 0, 0.7164], ["P", "4i", 0.1058, 0, 0.8191], ["P", "4i", 0.3409, 0, 0.7464]], "relaxed_in": "r²SCAN", "starting_structure": "a calculated one from the Alexandria database"}, "ground_state": {"method": "r²SCAN", "program": "dft", "energy_above_hull_meV_per_atom": 13, "magnetic_order": "none"}, "notes_on_the_results": {"notes": ["The plasma frequency is 2.92 eV along b, 2.52 at 9° from [10−1] and 2.09 at 24° from [101], with a root mean square of 2.54. On their own k-mesh, these sums have 0.56 states per eV and atom at the Fermi level.", "The resistivity times λ is 18.1 × 10⁻¹⁶ Ω m² along b, 21.0 at 9° from c and 37.1 at 9° from the normal to the bc plane, with a harmonic mean of 23.1."]}, "run_times": {"this_property": ["r²SCAN single point with band energies, 5 runs (14 atoms, 225 k-points): from 15 s (bands at 320 k-points) to 34 s (bands at 686 k-points) on 16 vCPUs (AMD EPYC), summing to 1.8 min.", "BoltzTraP2, band interpolation and Boltzmann transport, 3 runs (14 atoms, 6 bands): from 3 s (95 irreducible k-points) to 5 s (686 irreducible k-points) on 4 vCPUs (AMD EPYC), summing to 11 s.", "Together these used 30 vCPU-minutes."]}}